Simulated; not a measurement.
{"formula": "La4FeAu", "space_group": "C2/c", "property": "magnetic ground state among collinear orders", "method": {"name": "r²SCAN", "program": "dft", "known_error": "On metals of V to Ni other than oxides and halides in our tests, it told rightly whether a magnet has a net moment or is an antiferromagnet in 82 of 96, made strong magnets' net moments 14% too large on average, and gave moments to 13 of 22 that have no magnetic order. Its competing phases and elements may have used any of our builds. Put on one zero, their energies agreed within 0.13 meV per atom in nine of ten, but about one magnetic run in fifty ended in another state."}, "notes": ["The moments are spins alone, and a site's is that within a sphere whose radius is about 0.4 of its atom's shortest bond.", "A label such as La1 counts that element's sites, in the structure's order.", "The values with spin–orbit coupling rest on a further run, with no atom moved and the spins started along c. All the others leave it out.", "The polarisation is averaged over about 0.1 eV.", "Moments that are too large can reverse the polarisation's sign, as they do in iron.", "r²SCAN puts the magnetic metals Cr, Fe and Co too low in energy beside many of their compounds, so one that has been made can seem unstable, most of all where that element is among its competing phases.", "In our tests r²SCAN made most magnetic metals' net moments too large, a few by over half. A weak moment can be several times too large, and even a large one may not be real."], "caution": "Some of these results are doubtful; see the notes after them.", "values": {"magnetic_order": "ferromagnetic", "kind_of_order_is_decided_in_this_method": true, "net_moment_μB_per_formula_unit": 0.64, "magnetisation_T": 0.041, "site_moments_μB": {"La1": -0.19, "La2": -0.17, "Fe": 2.33}, "spin_polarisation_at_fermi_level_percent": 2, "with_spin_orbit": {"sizes_of_spin_moments_μB": {"La": 0.18, "Fe": 2.32}, "net_spin_moment_μB_per_formula_unit": 0.6}, "without_it_on_the_same_k_points": {"sizes_of_spin_moments_μB": {"La": 0.18, "Fe": 2.33}, "net_spin_moment_μB_per_formula_unit": 0.61}, "list_of_orders": [{"order": "parallel spins", "energy_meV_per_magnetic_atom": 0}, {"order": "spins opposed in none of the Fe–Fe pairs at 3.29 Å and 1/4 at 7.80 Å", "energy_meV_per_magnetic_atom": 18.8}, {"order": "spins opposed in none of the Fe–Fe pairs at 3.29 Å and half at 7.80 Å", "energy_meV_per_magnetic_atom": 42}, {"order": "spins opposed in all of the Fe–Fe pairs at 3.29 Å and none at 7.80 Å", "energy_meV_per_magnetic_atom": 55}]}, "structure": {"cell": {"a": 8.688, "b": 12.964, "c": 6.583, "beta": 104.92}, "sites": [["La", "8f", 0.1016, 0.1711, 0.0359], ["La", "8f", 0.202, 0.4227, 0.4218], ["Fe", "4e", 0, 0.9988, 0.25], ["Au", "4e", 0, 0.6276, 0.25]], "relaxed_in": "r²SCAN", "starting_structure": "a calculated one from the Alexandria database"}, "ground_state": {"method": "r²SCAN", "program": "dft", "energy_above_hull_meV_per_atom": 101}, "notes_on_the_results": {"notes": ["By their coarse meshes of k-points, the list's energies can be several meV off.", "This is the lowest state found from 16 collinear starts. The list's distances and energies, per Fe, are from rougher runs with fewer k-points, on the structure relaxed from parallel spins. With the two compared states relaxed and with the full k-points, the best other state of short period (spins opposed in none of the pairs at 3.29 Å and half at 7.80 Å) lies 37 meV per Fe higher. An order that turns over less often, as with two layers up and two down, or unevenly, as with one spin in four, lies closer to parallel spins, at +17.5 meV per Fe with the full k-points, but isn't counted as the best other state. The list leaves out further states, from +67 up."]}}